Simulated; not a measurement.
{"formula": "LiSrAsS3", "space_group": "P2_1/c", "property": "electric field gradients and quadrupole couplings", "method": {"name": "r²SCAN", "program": "dft", "known_error": "In our tests on 74 crystals, 83 quadrupole couplings of various elements lay typically 10% from the measured ones, and within 25% four times in five, though small ones can be far off."}, "notes": ["The gradients are for atoms at rest. Vzz is the tensor's principal value of largest size. A coupling is the size of eQVzz/h, for the isotope's tabulated quadrupole moment Q (Stone, IAEA, INDC(NDS)-0833, 2021). A site's number counts its element's sites in the structure's order.", "The remaining notes are on the crystal's structure and ground state.", "The gap in r²SCAN is typically 20 to 30% too narrow, by our tests."], "values": {"sites": {"Li": {"Vzz_1e21_V_per_m2": -0.114, "asymmetry": 0.48, "isotope": "7Li", "quadrupole_coupling_size_MHz": 0.11, "highest_NQR_line_MHz": 0.057}, "Sr": {"Vzz_1e21_V_per_m2": -4.01, "asymmetry": 0.67, "isotope": "87Sr", "quadrupole_coupling_size_MHz": 29.6, "highest_NQR_line_MHz": 4.74}, "As": {"Vzz_1e21_V_per_m2": -17.5, "asymmetry": 0.29, "Vzz_axis": "at 56° to its shortest bond (to S)", "isotope": "75As", "quadrupole_coupling_size_MHz": 132, "highest_NQR_line_MHz": 66.7}, "S1": {"Vzz_1e21_V_per_m2": 17.4, "asymmetry": 0.05, "isotope": "33S", "quadrupole_coupling_size_MHz": 29.1, "highest_NQR_line_MHz": 14.6}, "S2": {"Vzz_1e21_V_per_m2": 15.4, "asymmetry": 0.06, "isotope": "33S", "quadrupole_coupling_size_MHz": 25.8, "highest_NQR_line_MHz": 12.9}, "S3": {"Vzz_1e21_V_per_m2": 16.9, "asymmetry": 0.04, "isotope": "33S", "quadrupole_coupling_size_MHz": 28.3, "highest_NQR_line_MHz": 14.2}}}, "structure": {"cell": {"a": 5.974, "b": 12.209, "c": 7.788, "beta": 92.63}, "sites": [["Li", "4e", 0.2491, 0.227, 0.1387], ["Sr", "4e", 0.2595, 0.5726, 0.1662], ["As", "4e", 0.2205, 0.5987, 0.6658], ["S", "4e", 0.1503, 0.1318, 0.8552], ["S", "4e", 0.2369, 0.057, 0.3343], ["S", "4e", 0.3311, 0.7233, 0.8687]], "relaxed_in": "r²SCAN", "starting_structure": "a guess, made by putting other elements into another crystal's structure, and relaxing or resizing it with learned potentials"}, "ground_state": {"method": "r²SCAN", "program": "dft", "energy_above_hull_meV_per_atom": 0, "magnetic_order": "none"}, "notes_on_the_results": {"notes": ["By Löwdin's projections, As's p orbital along the axis of Vzz holds 1.12 electrons, and the two across it 0.82 each on average. These counts move charge from anions to cations, so they compare only between sites with like neighbours, and to about 0.03 electron. In our tests such counts followed large changes of a gradient, but not always those of about 10%."]}, "run_times": {"this_property": ["r²SCAN single point with electric field gradients (24 atoms, 84 k-points): 7 s on 16 vCPUs (AMD EPYC).", "r²SCAN single point (24 atoms, 84 k-points): 30 s on 16 vCPUs (Intel Xeon).", "Together these used 9.9 vCPU-minutes."]}}